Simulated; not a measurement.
{"formula": "YInSeS", "space_group": "R3m", "property": "one free layer's structure and bands, and the energy to peel it off the crystal", "method": {"name": "r²SCAN+rVV10", "program": "dft", "known_error": "In our tests its exfoliation energies lay within the wide scatter of measurements for three crystals and 35% under the one measurement for a fourth, the gaps of 11 monolayers were on average a fifth narrower than tunnelling spectra give on a substrate (which itself narrows them), and the ionisation energies of three dichalcogenides were within 0.15 eV of the usual values on a substrate, so that with the narrow gaps their affinities came out 0.4 to 0.6 eV too large, while wide-gap BN's ionisation energy was 1.5 eV too small."}, "notes": ["A layer's two faces differ, and the crystal's layers all point one way, so the free layer's energy includes that of the field across it, which the crystal lacks.", "The layer is polar, so its ionisation energies and affinities are for its lower face and then its upper one, by the heights in its structure.", "The layer's values leave out spin–orbit coupling.", "The layer was relaxed with about 14 Å of vacuum between its images, keeping its symmetry, and wasn't tested for distortions or unstable vibrations. Its cell is converged to about 0.3% by its stress, with any steps made between relaxations in fixed cells.", "The space group and the ground state are the bulk crystal's, as are the sizes of the errors in the later notes, though their warnings about the method hold for the layer too."], "caution": "Some of these results are doubtful; see the notes after them.", "values": {"exfoliation_energy_meV_per_Å2": 30.6, "exfoliation_energy_meV_per_atom": 108, "exfoliation_energy_without_relaxing_the_layer_meV_per_Å2": 48.4, "exfoliation_energy_from_a_better_stacking_meV_per_Å2": 34.1, "layer_band_gap_eV": 2.25, "layer_gap_is_direct": false, "layer_least_direct_gap_eV": 2.6, "layer_valence_top_at": "a point 0.3 of the way from Γ to K", "layer_conduction_bottom_at": "M", "layer_ionisation_energy_eV": [5.37, 7.2], "layer_electron_affinity_eV": [3.11, 4.94], "layer_step_in_vacuum_level_eV": 1.83, "layer_magnetic_order": "none", "layer_thickness_between_outermost_nuclei_Å": 4.91, "layer_strain_when_freed_percent": 0.3, "layer_spacing_in_the_crystal_Å": 7.7, "shortest_contact_between_layers_Å": 3.44}, "structure": {"free_layer": {"layer_group_in_its_standard_setting": "p3m1", "cell": {"a": 4.044, "b": 4.044, "gamma": 120.0}, "columns": ["element", "x", "y", "height_Å"], "atoms": [["Y", 0.0, 0.0, 1.264], ["In", 0.3333, 0.6667, -2.454], ["Se", 0.6667, 0.3333, -0.652], ["S", 0.3333, 0.6667, 2.454]], "relaxed_in": "r²SCAN+rVV10"}, "bulk_crystal": {"cell": {"a": 4.032, "c": 23.088}, "sites": [["Y", "3a", 0, 0, 0], ["In", "3a", 0, 0, 0.169], ["Se", "3a", 0, 0, 0.591], ["S", "3a", 0, 0, 0.3925]], "relaxed_in": "r²SCAN+rVV10", "starting_structure": "a calculated one from the Alexandria database"}}, "ground_state": {"method": "r²SCAN+rVV10", "program": "dft", "energy_above_hull_meV_per_atom": 86, "magnetic_order": "none"}, "notes_on_the_results": {"notes": ["By an estimate from runs of rigid layers, the crystal would gain 3.5 meV/Å² by sliding its layers to another stacking.", "Where the edges lie is less sure than the gap, since other valleys may come close.", "The layer's gap in HSE06 isn't given, since that is set up only for a layer with a gap of its own whose two faces' vacuum levels differ by under 0.5 eV.", "The shortest contact between the crystal's layers is In–S, which may be partly a chemical bond, unlike those in the van der Waals crystals of our tests.", "The remaining notes are on the crystal's structure and ground state.", "At its size, the gap in r²SCAN+rVV10 is typically 20 to 40% too narrow, by our tests, and can be under half the real one."]}, "run_times": {"this_property": ["r²SCAN+rVV10 single point, 6 runs (4 atoms): from 5 s (36 k-points, cell with vacuum) to 10 s (144 k-points) on 4 vCPUs (AMD EPYC), summing to 39 s.", "r²SCAN+rVV10 relaxation in a fixed cell, 3 runs (4 atoms, 36 k-points, cell with vacuum): from 9 s (5 steps) to 11 s (6 steps) on 4 vCPUs (AMD EPYC), summing to 29 s.", "r²SCAN+rVV10 single point with band energies, 3 runs (4 atoms, 36 k-points, cell with vacuum): from 10 s (bands at 60 k-points) to 16 s (bands at 74 k-points) on 4 vCPUs (AMD EPYC), summing to 36 s.", "Together these used 6.9 vCPU-minutes."]}}